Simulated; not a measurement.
{"series": "CO2* → CO* + O* on Mo(110)", "what_changes": "the layer that covers the face", "about": "These values are gathered from the members' own records, and the series may have further members that aren't given here. A pair of members is compared in the methods that have both. The methods disagree on it if two put it in opposite orders, each by more than any stated margin, and it's otherwise too close to tell if one is within that margin. Signs are counted likewise. A percentage is null where the mean size is within the margin. Agreement between methods doesn't show that they're right.", "quantities": [{"quantity": "the top above the free molecule, in eV", "methods_and_checks": ["Plane-wave PAW DFT. rev-vdW-DF2 made the structures and vibrations, from starts that learned potentials proposed, and r²SCAN+rVV10, optB88-vdW and RPBE are single points on those structures. optB88-vdW is close kin to rev-vdW-DF2, so their agreement shows little. RPBE has no dispersion, so it binds large fragments too weakly, to the slab and to each other. A star marks what is adsorbed. Energies are electronic, with no zero-point energy unless they say so. PET-MAD ran with D3 dispersion. A covered cell keeps its whole layer, and no barrier to getting through that is counted. Against 15 barriers of small molecules on Ru, Rh, Ir and NiAl, derived from measurements (three are those of functionals that match molecular beams, one of them RPBE), the mean absolute error was 0.41 eV (46% of the mean size) in rev-vdW-DF2, 0.50 (55%) in r²SCAN+rVV10, 0.35 (39%) in optB88-vdW and 0.16 (18%) in RPBE. On average rev-vdW-DF2 put the 7 from the gas 0.56 eV (77%) too low, the 5 splittings on the surface 0.29 eV (31%) too low and the 3 recombinations 0.28 eV (22%) too high. In rev-vdW-DF2, 29 differences between them of over 0.2 eV (0.87 on average) were 58% off, and 86% had the right sign. So rev-vdW-DF2 missed our pass mark (0.2 eV and 25%, with differences under 50% off and 85% right in sign). RPBE met it. Trends between faces are barely tested. No measured case had a halogen, a precursor or a large ligand, or was on Mo or a silicide. That check is of clean faces. Among spectators only two values were checked, water's binding among O on Ru and CO's barrier to burning among O on Rh (with 0.44 of a layer, against the measured 0.5), and the mean absolute error was 0.18 eV (20% of the mean size) in rev-vdW-DF2, 0.33 (37%) in r²SCAN+rVV10, 0.18 (21%) in optB88-vdW and 0.27 (30%) in RPBE. These are too few for a pass."], "members": [{"member": "none", "rev-vdW-DF2": -1.29, "r²SCAN+rVV10": -1.47, "optB88-vdW": -1.3, "RPBE": -0.39}, {"member": "C*, 6 in the cell, or 5.3 a nm²", "note": "Its own record lists doubts. ", "rev-vdW-DF2": -1.64, "r²SCAN+rVV10": -1.75, "optB88-vdW": -1.76, "RPBE": -0.87}, {"member": "O*, 7 in the cell, or 6.2 a nm²", "note": "Its own record lists doubts. ", "rev-vdW-DF2": -0.65, "r²SCAN+rVV10": -0.84, "optB88-vdW": -0.6, "RPBE": 0.35}, {"member": "CO*, 8 in the cell, or 7.1 a nm²", "note": "On the lowest proposed path DFT found no saddle, and its start relaxed straight to the products. Its own record lists doubts.", "rev-vdW-DF2": -0.87, "r²SCAN+rVV10": -1.08, "optB88-vdW": -1.0, "RPBE": 0.08}, {"member": "CO*, 12 in the cell, or 10.7 a nm²", "note": "The saddle's mode hardly changes the reacting C–O distance, so it's mainly another motion, such as a turn, a slide or an approach to the slab. Its own record lists doubts.", "rev-vdW-DF2": 0.19, "r²SCAN+rVV10": -0.17, "optB88-vdW": 0.38, "RPBE": 1.87}, {"member": "O*, 12 in the cell, or 10.7 a nm²", "note": "Its own record lists doubts. ", "r²SCAN+rVV10": -0.3, "optB88-vdW": -0.19, "RPBE": 0.7}]}]}